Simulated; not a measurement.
{"material": "amorphous GaNbO₄ on GaN", "family": "amorphous insulators on GaN and silicon carbide", "design": {"channel": "GaN", "host": "Nb", "guest": "Ga", "share": 0.5, "nitrogen": 0}, "what": "one cell of amorphous GaNbO₄", "formula": "Ga18Nb18O72", "method": "Quenched from the melt with the learned potential PET-MAD, which also gave the vibrations, and relaxed with its cell in r²SCAN (our DFT code). The gap with vibrations is from one snapshot, so its difference from the gap at rest is noisy. A gap is at Γ. It passes over one filled level for every 20 anions, and up to as many empty ones that are spread over fewer than ten atoms. The number of empty levels that are passed over is 2 in r²SCAN, 2 in HSE06, and in dielectric-dependent PBE0 3 at rest and 3 in the snapshot. So those four gaps may not all end on the same level. With 2 empty levels passed over in each, and the same filled ones, the gaps would be 3.82, 4.89, 6.00 and 5.48 eV. Our DFT code is version 0.2.0, and VASP is version 6.6.1, in our patched build r10. PET-MAD gives forces in two ways, as the gradient of its energy and by a quicker direct prediction, which needn't agree with it. This cell was quenched with the gradient, and the glasses in the method's own check against measurements with the direct forces. The optical permittivity is from r²SCAN in VASP.", "check_against_measurements": {"summary": "Barriers for holes were compared with 18 photoemission values from three groups, mostly of simple oxides on GaN. A change of insulator within one group's values was 0.63 eV off, against 1.03 eV for predicting no change, but among the metal oxides alone it was hardly better than predicting no change. Barriers for electrons failed the same check (1.6 eV off, no better than no change), and oxynitrides, the interface's own dipole and the other properties are unchecked.", "properties": {"barrier for holes": {"bar": "missed, with an error in a change of 0.63 eV, where 0.5 was allowed and predicting no change gives 1.03", "least_change_taken_as_resolved": "0.65 eV"}}, "failed": {"barrier for electrons": "an error in a change of 1.63 eV, against a bar of 0.50 and 1.60 for predicting no change"}}, "known_limit": "Against 12 measured cases on GaN and SiC, ten of this method's conduction edges were within about 0.8 eV, as often high as low. MgO's was about 3 eV too low, and that of an oxide of Al and Ti 1.5 eV too high. So a change in the barrier for electrons between insulators was no better than predicting none.", "caveats": ["By our own rule, a cell is partly crystallised if its cations' strongest Bragg peak is over half a perfect crystal's. Glassy ones have 0.15 to 0.4 of it, and some lie between.", "The hybrid's gaps of these glasses can miss those of real films by about 2 eV either way. Silica's is 9.9 eV against a measured 8.9 (Afanas'ev and Stesmans, 2000), and MgO's barriers on GaN are 2.3 eV for holes and 0.1 for electrons, against a measured 1.2 and 2.8 (Supardan and colleagues, 2019)."], "quench_ps": 15.0, "partly_crystallised": false, "density_g_cm3": 4.068, "optical_permittivity_zz": 3.487, "gap_ev": {"r2scan": 3.825, "hse06": 4.894, "dielectric_dependent_pbe0": 6.048, "dielectric_dependent_pbe0_with_vibrations": 5.633}, "cations": {"Ga": {"anions_around": 4.333, "median_bond_angstrom": 1.859}, "Nb": {"anions_around": 5.111, "median_bond_angstrom": 1.914}}, "largest_force_left_ev_angstrom": 0.033, "structure_from_learned_potential": {"lattice_angstrom": [[11.944, 0.0, 0.0], [0.0, 11.944, 0.0], [0.0, 0.0, 11.944]], "sites_fractional": [["O", 0.3672, 0.887, 0.6692], ["O", 0.4111, 0.6738, 0.1134], ["O", 0.1858, 0.6777, 0.0654], ["O", 0.3229, 0.2764, 0.6874], ["O", 0.4318, 0.092, 0.7742], ["O", 0.7059, 0.343, 0.9232], ["Nb", 0.328, 0.77, 0.0256], ["Nb", 0.2969, 0.249, 0.507], ["Nb", 0.563, 0.4, 0.9111], ["O", 0.426, 0.3319, 0.4766], ["Nb", 0.5441, 0.4209, 0.4097], ["O", 0.3112, 0.7388, 0.8786], ["O", 0.0166, 0.0955, 0.3366], ["Nb", 0.0221, 0.4741, 0.8523], ["Nb", 0.7421, 0.0563, 0.0811], ["O", 0.7533, 0.4076, 0.6558], ["Ga", 0.0369, 0.7662, 0.7566], ["O", 0.5308, 0.5226, 0.5294], ["O", 0.8606, 0.954, 0.0121], ["O", 0.1588, 0.8109, 0.6866], ["Ga", 0.7535, 0.781, 0.7316], ["Ga", 0.1927, 0.9236, 0.2442], ["Ga", 0.8357, 0.3252, 0.9997], ["O", 0.6847, 0.6422, 0.71], ["O", 0.3489, 0.1051, 0.5326], ["O", 0.0936, 0.2613, 0.1283], ["Ga", 0.2974, 0.75, 0.7196], ["O", 0.8956, 0.7319, 0.7078], ["O", 0.32, 0.4507, 0.0913], ["O", 0.6766, 0.8639, 0.6242], ["Ga", 0.9366, 0.6452, 0.4547], ["O", 0.5517, 0.913, 0.8016], ["O", 0.8419, 0.5669, 0.5437], ["O", 0.6133, 0.0668, 0.988], ["Nb", 0.9719, 0.9409, 0.4158], ["O", 0.868, 0.4187, 0.1162], ["Ga", 0.1915, 0.5202, 0.0954], ["O", 0.7456, 0.7944, 0.8863], ["O", 0.9228, 0.7132, 0.0549], ["Ga", 0.0752, 0.2371, 0.9803], ["O", 0.4406, 0.8873, 0.0005], ["O", 0.9909, 0.3214, 0.3126], ["O", 0.1984, 0.0736, 0.1984], ["Nb", 0.9639, 0.4549, 0.2356], ["Nb", 0.4887, 0.0027, 0.9056], ["Ga", 0.0751, 0.3342, 0.608], ["Ga", 0.3327, 0.0309, 0.6638], ["O", 0.5352, 0.6703, 0.3135], ["O", 0.7126, 0.8976, 0.1367], ["O", 0.719, 0.1062, 0.2272], ["Nb", 0.4175, 0.772, 0.374], ["O", 0.0986, 0.4253, 0.7299], ["Ga", 0.5453, 0.5818, 0.6699], ["Nb", 0.6915, 0.1458, 0.3844], ["O", 0.3394, 0.0848, 0.9578], ["O", 0.0478, 0.8385, 0.9035], ["O", 0.4615, 0.7052, 0.6971], ["O", 0.9653, 0.3878, 0.5203], ["O", 0.6915, 0.6934, 0.1131], ["O", 0.4501, 0.2888, 0.9041], ["O", 0.8747, 0.513, 0.8247], ["O", 0.0858, 0.0791, 0.9802], ["Nb", 0.6264, 0.7764, 0.242], ["Ga", 0.0594, 0.7068, 0.9843], ["O", 0.0666, 0.6346, 0.8452], ["O", 0.2099, 0.409, 0.5232], ["O", 0.7861, 0.2306, 0.4773], ["O", 0.9035, 0.5648, 0.3249], ["O", 0.5495, 0.4868, 0.0354], ["O", 0.2674, 0.6081, 0.6547], ["O", 0.7043, 0.4345, 0.4057], ["Ga", 0.9858, 0.9763, 0.922], ["Nb", 0.2247, 0.5661, 0.5163], ["O", 0.1064, 0.5104, 0.2221], ["O", 0.9884, 0.2194, 0.6929], ["O", 0.5035, 0.868, 0.255], ["O", 0.0444, 0.9952, 0.5445], ["O", 0.1462, 0.2048, 0.5612], ["O", 0.7137, 0.8061, 0.3645], ["O", 0.2305, 0.8911, 0.0901], ["Nb", 0.1033, 0.2043, 0.2757], ["O", 0.8312, 0.1743, 0.0395], ["O", 0.8228, 0.9984, 0.4223], ["Ga", 0.8125, 0.5591, 0.6937], ["O", 0.9697, 0.0071, 0.7738], ["Nb", 0.7893, 0.7881, 0.0323], ["O", 0.2004, 0.2716, 0.8995], ["O", 0.485, 0.4654, 0.2768], ["O", 0.4918, 0.8272, 0.4936], ["O", 0.0849, 0.6194, 0.4896], ["O", 0.2333, 0.2425, 0.3572], ["Nb", 0.8113, 0.389, 0.5178], ["Ga", 0.2241, 0.0435, 0.0473], ["Nb", 0.3263, 0.2195, 0.8281], ["Ga", 0.5176, 0.8426, 0.6557], ["O", 0.2943, 0.8598, 0.3352], ["Ga", 0.7023, 0.9092, 0.4772], ["O", 0.0546, 0.8861, 0.2924], ["O", 0.9284, 0.7981, 0.4595], ["O", 0.6127, 0.0355, 0.4587], ["O", 0.5901, 0.2559, 0.3637], ["O", 0.9635, 0.3177, 0.9126], ["O", 0.0809, 0.4826, 0.9974], ["Ga", 0.442, 0.5206, 0.14], ["O", 0.2085, 0.0845, 0.7441], ["Nb", 0.0615, 0.0888, 0.6748], ["O", 0.5366, 0.4798, 0.7843], ["O", 0.3275, 0.6423, 0.4192]]}, "structure_after_r2scan": {"lattice_angstrom": [[12.173, -0.15, -0.206], [-0.15, 12.266, -0.057], [-0.206, -0.057, 11.158]], "sites_fractional": [["O", 0.3675, 0.882, 0.6532], ["O", 0.3921, 0.7037, 0.1308], ["O", 0.1792, 0.7033, 0.0962], ["O", 0.3006, 0.2723, 0.6972], ["O", 0.4299, 0.0987, 0.7663], ["O", 0.6984, 0.3617, 0.9316], ["Nb", 0.3164, 0.7841, 0.0201], ["Nb", 0.2854, 0.2553, 0.5042], ["Nb", 0.5599, 0.4184, 0.9203], ["O", 0.4148, 0.3311, 0.4815], ["Nb", 0.5498, 0.401, 0.4139], ["O", 0.3013, 0.7273, 0.8711], ["O", 0.9962, 0.0916, 0.3168], ["Nb", 0.0213, 0.4885, 0.8898], ["Nb", 0.747, 0.0592, 0.0818], ["O", 0.7491, 0.4051, 0.6636], ["Ga", 0.04, 0.752, 0.754], ["O", 0.5398, 0.5187, 0.5191], ["O", 0.8638, 0.9662, 0.0126], ["O", 0.1578, 0.7913, 0.6777], ["Ga", 0.7616, 0.7687, 0.7179], ["Ga", 0.1898, 0.9322, 0.2315], ["Ga", 0.8292, 0.3271, 0.0013], ["O", 0.6906, 0.6332, 0.708], ["O", 0.3289, 0.1111, 0.522], ["O", 0.064, 0.2466, 0.1121], ["Ga", 0.299, 0.7422, 0.6988], ["O", 0.8996, 0.7163, 0.6946], ["O", 0.3196, 0.4936, 0.1064], ["O", 0.6749, 0.8471, 0.616], ["Ga", 0.9367, 0.6447, 0.4525], ["O", 0.5504, 0.9246, 0.7853], ["O", 0.8483, 0.5496, 0.5325], ["O", 0.6134, 0.0633, 0.9915], ["Nb", 0.9735, 0.9363, 0.4025], ["O", 0.864, 0.4122, 0.1302], ["Ga", 0.1991, 0.5572, 0.1482], ["O", 0.7609, 0.8115, 0.8735], ["O", 0.9241, 0.7351, 0.0805], ["Ga", 0.066, 0.2298, 0.9376], ["O", 0.4341, 0.8885, 0.9871], ["O", 0.9987, 0.3317, 0.3208], ["O", 0.1932, 0.0803, 0.197], ["Nb", 0.9839, 0.4584, 0.2279], ["Nb", 0.4894, 0.0042, 0.8997], ["Ga", 0.0944, 0.3364, 0.6472], ["Ga", 0.3355, 0.0236, 0.6506], ["O", 0.5324, 0.6501, 0.2754], ["O", 0.7215, 0.9004, 0.1448], ["O", 0.7234, 0.1153, 0.2336], ["Nb", 0.4053, 0.7591, 0.3367], ["O", 0.1105, 0.4372, 0.7764], ["Ga", 0.5458, 0.5867, 0.6652], ["Nb", 0.6884, 0.1362, 0.4003], ["O", 0.3494, 0.0853, 0.9614], ["O", 0.0314, 0.8425, 0.8964], ["O", 0.4684, 0.7057, 0.7041], ["O", 0.9628, 0.3681, 0.5757], ["O", 0.6925, 0.7027, 0.0894], ["O", 0.4547, 0.3002, 0.9194], ["O", 0.8825, 0.5212, 0.8348], ["O", 0.0816, 0.0779, 0.9604], ["Nb", 0.6288, 0.7668, 0.231], ["Ga", 0.0552, 0.7334, 0.0088], ["O", 0.0675, 0.6419, 0.8748], ["O", 0.1993, 0.4057, 0.5337], ["O", 0.7886, 0.2159, 0.5], ["O", 0.9208, 0.5697, 0.3065], ["O", 0.5423, 0.5173, 0.0388], ["O", 0.284, 0.6174, 0.5997], ["O", 0.7075, 0.4063, 0.4027], ["Ga", 0.9765, 0.9788, 0.9048], ["Nb", 0.2104, 0.553, 0.4714], ["O", 0.1388, 0.5119, 0.289], ["O", 0.0541, 0.2197, 0.7626], ["O", 0.5154, 0.8594, 0.2436], ["O", 0.062, 0.9901, 0.5293], ["O", 0.1231, 0.2039, 0.5592], ["O", 0.7155, 0.7823, 0.3677], ["O", 0.2217, 0.9074, 0.0654], ["Nb", 0.0845, 0.2036, 0.2671], ["O", 0.819, 0.1783, 0.0232], ["O", 0.8262, 0.988, 0.4208], ["Ga", 0.8153, 0.554, 0.6917], ["O", 0.9586, 0.0164, 0.7479], ["Nb", 0.7969, 0.8031, 0.0325], ["O", 0.2185, 0.2516, 0.936], ["O", 0.4962, 0.4364, 0.2692], ["O", 0.4787, 0.7952, 0.4757], ["O", 0.0795, 0.6129, 0.4988], ["O", 0.2205, 0.2509, 0.3482], ["Nb", 0.8174, 0.3741, 0.5283], ["Ga", 0.2192, 0.0606, 0.0349], ["Nb", 0.3372, 0.2196, 0.8458], ["Ga", 0.516, 0.836, 0.6419], ["O", 0.296, 0.8602, 0.3128], ["Ga", 0.7119, 0.8993, 0.4697], ["O", 0.054, 0.8883, 0.2718], ["O", 0.9348, 0.7942, 0.4486], ["O", 0.6173, 0.0156, 0.4632], ["O", 0.5802, 0.233, 0.3919], ["O", 0.9605, 0.3376, 0.9232], ["O", 0.0626, 0.5036, 0.0669], ["Ga", 0.4502, 0.5476, 0.164], ["O", 0.2115, 0.0513, 0.7404], ["Nb", 0.0776, 0.0866, 0.6709], ["O", 0.5294, 0.4802, 0.7773], ["O", 0.316, 0.6306, 0.3619]]}, "run_times": ["r²SCAN and HSE06 on the channel's crystal in our DFT code (4 atoms): 11 s on 16 vCPUs (Intel Xeon).", "melt and quench of the insulator on the channel with PET-MAD, 10 runs (291 atoms): 817 to 1,413 s each on 16 vCPUs (AMD EPYC, Intel Xeon).", "r²SCAN relaxation of the stack in our DFT code, 10 runs (381 atoms): 419 to 1,259 s each on 16 vCPUs (AMD EPYC, Intel Xeon).", "melt, quench and vibrations of the glass with PET-MAD, on its energy's gradient, 6 runs (108 atoms): 2,719 to 3,807 s each on 4 vCPUs (AMD EPYC).", "r²SCAN relaxation of the glass in our DFT code, 6 runs (108 atoms): 128 to 1,104 s each on 16 vCPUs (AMD EPYC, Intel Xeon).", "levels of the glass in our DFT code, once with HSE06 and twice with dielectric-dependent PBE0, 6 runs (108 atoms): 348 to 615 s each on 16 vCPUs (AMD EPYC, Intel Xeon)."]}